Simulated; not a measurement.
{"formula": "WIr2Zn", "space_group": "P4/mmm", "property": "electric field gradients and quadrupole couplings", "method": {"name": "r²SCAN", "program": "dft", "known_error": "These runs use's own PAW data, which differ from the ground state's."}, "notes": ["The gradients are for atoms at rest. Vzz is the tensor's principal value of largest size. A coupling is the size of eQVzz/h, for the isotope's tabulated quadrupole moment Q (Stone, IAEA, INDC(NDS)-0833, 2021).", "Spin–orbit coupling is left out, which can move the gradients at and beside W and Ir. In our tests it moved some heavy elements' by next to nothing, and Bi's in Bi₂Se₃ by over half.", "We haven't compared a gradient at W with measurement, so the known error doesn't cover it."], "caution": "Some of these results are doubtful; see the notes after them.", "structure": {"cell": {"a": 2.825, "c": 7.157}, "sites": [["W", "1a", 0, 0, 0], ["Ir", "2h", 0.5, 0.5, 0.2542], ["Zn", "1b", 0, 0, 0.5]], "relaxed_in": "r²SCAN", "starting_structure": "a calculated one from the Alexandria database"}, "values": {"sites": {"W": {"Vzz_1e21_V_per_m2": 1.49, "asymmetry": 0.0}, "Ir": {"Vzz_1e21_V_per_m2": 15.1, "asymmetry": 0.0, "Vzz_axis": "along c", "isotope": "191Ir", "quadrupole_coupling_size_MHz": 298, "highest_NQR_line_MHz": 149}, "Zn": {"Vzz_1e21_V_per_m2": -0.27, "asymmetry": 0.0, "isotope": "67Zn", "quadrupole_coupling_size_MHz": 0.811, "highest_NQR_line_MHz": 0.243}}}, "ground_state": {"method": "r²SCAN", "program": "dft", "energy_above_hull_meV_per_atom": 0, "magnetic_order": "none"}, "notes_on_the_results": {"notes": ["By Löwdin's projections in the DFT code, Ir's d orbitals hold 8.11 electrons, and dxy + dx²−y² − (dxz + dyz)/2 − dz² is −0.02, with z along the axis of Vzz. These counts move charge from anions to cations, so they compare only between sites with like neighbours, and to about 0.03 electron. A positive imbalance makes Vzz more positive, but uneven p orbitals, which aren't counted, often outweigh it.", "The gradient at Ir is less sure than the known error says.", "At W and Zn, a coarser mesh of k-points may change the gradient by up to a quarter, or by 0.04 × 10²¹ V/m² where it is small."]}, "run_times": {"this_property": ["r²SCAN single point with electric field gradients (4 atoms, 17,248 k-points): 92 s on 4 vCPUs (Intel Xeon).", "r²SCAN single point with electric field gradients on a coarser k-mesh as a check (4 atoms, 7,056 k-points): 35 s on 4 vCPUs (Intel Xeon).", "r²SCAN single point (4 atoms, 3,888 k-points): 18 s on 4 vCPUs (AMD EPYC).", "Together these used 9.7 vCPU-minutes."]}}